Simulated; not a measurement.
{"formula": "GeS2", "space_group": "Fdd2", "property": "point defect", "of": {"defect": "O on S's site", "site": ["S", "16b", 0.0595, 0.3716, 0.8175]}, "method": {"name": "r²SCAN+rVV10 supercell at one k-point, searched from several starting structures in PBEsol, corrected for its size, and set against HSE06's band edges", "program": "VASP 6.6.1, with our DFT code for the band edges and the permittivity, and pydefect 0.10.1 for the correction"}, "notes": ["Charges from +2 to −2 were calculated, in a supercell of 54 atoms whose images lie 11.8 Å apart. There, at one mean-value k-point, away from Γ, VASP relaxed 19 defect structures with PBEsol, and then, with r²SCAN+rVV10, the best at each charge that the defect held. A relaxation stops, often at its first step in the second functional, once it is predicted to gain under 4 meV more in the first or 8 meV in the second, and that gain is counted. One that runs out of steps may have up to 50 meV left. The size correction (after Kumagai and Oba) uses a static permittivity of 5.3 to 8.5 by axis. Of three sites it is on the one that is lowest at a charge of 0, by 0.03 and 0.11 eV in PBEsol. Its other charges were started only there, and on another site its levels may differ.", "An electron that might trap itself beside it wasn't sought. Only the nearest neighbours are listed, so longer bonds may be left out.", "The remaining notes are on the crystal's structure and ground state.", "The gap in r²SCAN+rVV10 is typically 20 to 30% too narrow, by our tests."], "caution": "Some of these results are doubtful; see the notes after them.", "structure": {"cell": {"a": 11.762, "b": 22.524, "c": 6.885}, "sites": [["Ge", "8a", 0, 0, 0], ["Ge", "16b", 0.1243, 0.1124, 0.2664], ["S", "16b", 0.0497, 0.4258, 0.3032], ["S", "16b", 0.0595, 0.3716, 0.8175], ["S", "16b", 0.0908, 0.2712, 0.4115]], "relaxed_in": "r²SCAN+rVV10", "starting_structure": "a calculated one from the Materials Project"}, "values": {"stable_charges": null, "transition_levels": null, "formation_energy_with_fermi_level_at_valence_band_top_eV": null, "formation_energy_with_fermi_level_in_mid_gap_eV": null}, "ground_state": {"method": "r²SCAN+rVV10", "program": "our DFT code", "energy_above_hull_meV_per_atom": 6, "magnetic_order": "none"}, "notes_on_the_results": {"notes": ["The band edges are HSE06's, by our DFT code, 3.5 eV apart. Aligned by the mean electrostatic potential, HSE06's valence-band top lies 0.46 eV below r²SCAN+rVV10's, and its conduction-band bottom 0.31 eV above r²SCAN+rVV10's, whose gap is 2.75 eV with the supercell's settings. Unless it is said below, a deep level stays put while those edges move, so its depth changes by that edge's shift.", "The defect's levels aren't settled, since at a charge of +2 the whole cell rearranged. Started from the same rearrangement, the perfect supercell gains nothing that matters in PBEsol, so the rearrangement is the defect's own, and reaches too far for this cell.", "The study goes on without counting those runs of the defect, so none of the numbers below is settled. That leaves no calculated state at a charge of +2, though one there may be stable. It may lie far lower, so any formation energy below may be far too high, and any charge beyond those that were calculated is a guess. As the Fermi level rises through the gap, the defect's charge goes from +1 to 0, then −2. (+1/0) lies 0.21 eV above the valence-band top and 3.31 eV below the conduction-band bottom: its hole traps itself on a pair of S that were 3.57 Å apart. That comes from the closed shell's own orbital, counted from the band edge, which avoids the self-interaction that spreads such a carrier. This level moves with that edge, so HSE06's shift is no part of its depth. This study doesn't try the perfect crystal, which may trap a hole as deeply by itself. (0/−2) isn't settled: at a charge of −1, no state was found that holds its hole, but with a calculated band mass of 4.1 free-electron masses that would be bound too tightly for a hydrogen-like model. Whatever that state's energy, the charges 0 and −2 cross 3.34 eV above the valence-band top and 0.19 eV below the conduction-band bottom. The charge of 0 may not be stable at all, since the state at a charge of −1 may lie lower.", "At a charge of 0, it has 2 Ge at 1.81 Å, where S had 2 Ge at 2.22 Å, and lies 0.8 Å off the site. At a charge of −2, it has 2 Ge at 1.77 to 1.80 Å, where S had 2 Ge at 2.22 Å, and lies 1.1 Å off the site, and one S atom has moved 1.0 Å towards the defect's site. At a charge of +1 the defect has the trapped hole. It is shared by two S, which close from 3.57 to 3.13 Å and hold 45% and 30% of its orbital.", "Formation energy, not settled: 0.49 eV with the Fermi level in mid-gap (0.27 eV at the valence-band top and 0.11 eV at the conduction-band bottom), under the conditions of growth that favour the defect most, with chemical potentials, counted from the elements at 0 K, of −2.85 eV for O and −0.59 eV for S, in equilibrium with solid GeO₂ from the Materials Project.", "At a charge of +1 the defect can capture an electron from the conduction-band bottom, which frees 3.31 eV. Its luminescence isn't settled, since its levels aren't, so these numbers are only for information. The atoms then move, by 4.9 amu^½ Å in mass-weighted distance, and give 0.46 eV to phonons, so the emission peaks at 2.85 eV. Of that relaxation, 0.09 eV is the correction for the cell's size, mostly for the ions' polarisation beyond it. The motion and its forces are only those within the cell. By the forces that set off that motion, the phonons' mean energy is 35 meV, and so the Huang–Rhys factor is 13. That makes the band 0.30 eV wide at half its height in the cold, and 0.39 eV at 300 K. The two states' parabolas cross 4.4 eV up, which is the classical barrier to capture without light. Any error in HSE06's gap passes into these energies.", "At a charge of +2 at least one starting structure didn't settle, or rearranged the whole cell, and is left out.", "These further numbers aren't settled. A state at a charge of +2 isn't counted, since the whole cell rearranged. If it is counted, then by r²SCAN+rVV10's own states, at +2, 0 and −2, without the trapped one, the uncounted state at a charge of +2 misses being stable by 0.54 eV. With a calculated band mass of 4.1 free-electron masses, a hydrogen-like model would bind the hole at a charge of −1 by roughly 4.7 eV, though it doesn't hold for so tight an orbit.", "The remaining notes are on the crystal's structure and ground state.", "The crystal's relaxation began in space group Pc with 36 atoms in the primitive cell, and ended within 0.03 Å of the higher symmetry of space group Fdd2.", "The crystal lies 6 meV per atom above another structure of this formula, a measured one (COD 1528803) in space group I-42d."], "on_the_method": {"known_error": "This sort of defect wasn't checked systematically, but donors' levels deeper than 0.1 eV were 0.4 eV from measured ones on average, and anion vacancies' 0.6 eV; formation energies were 0.5 eV off for Schottky and Frenkel pairs, nearly all in halides, and a like calculation of neutral oxygen vacancies was 0.8 eV off."}}, "run_times": {"this_property": ["Our DFT code, r²SCAN single point, 2 runs (18 atoms): 14 s (20 k-points) and 30 s (96 k-points) on 4 vCPUs (AMD EPYC).", "Our DFT code, r²SCAN single point with band energies, 2 runs (18 atoms, 20 k-points): 13 s (bands at 37 k-points) and 17 s (bands at 55 k-points) on 16 vCPUs (AMD EPYC).", "Our DFT code, r²SCAN single point with band energies (18 atoms, 20 k-points, bands at 20 k-points): 24 s on 4 vCPUs (AMD EPYC).", "Our DFT code, HSE06 single point with band energies (18 atoms, 20 k-points, bands at 6 k-points): 32 min on 16 vCPUs (AMD EPYC).", "Our DFT code, r²SCAN single point with band energies (18 atoms, 63 k-points, bands at 4 k-points): 20 s on 4 vCPUs (AMD EPYC).", "Our DFT code, r²SCAN DFPT Γ-point phonons, permittivity and Born charges with their ground state (18 atoms, 32 k-points, further k-points of its own for the field's response): 71 s on 16 vCPUs (AMD EPYC).", "pydefect, finite-size charge corrections, 23 runs: 2 to 3 s each on 4 vCPUs, summing to 50 s.", "Its runs, timed or not, include those on the perfect crystal, and any on an element, but not those behind its hull of competing phases."]}}